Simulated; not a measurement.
{"formula": "SrC2", "space_group": "I4/mmm", "property": "the cohesive energy", "method": {"name": "diffusion Monte Carlo on cohesion, starting from the crystal as relaxed in r²SCAN", "program": "QMCPACK 4.4.0; Quantum ESPRESSO 7.5", "as_run": ["QMCPACK calculated the energy by diffusion Monte Carlo, with the nodes of LDA's orbitals, for the structure that r²SCAN relaxed, and moved no atom."], "by_quantity": ["cohesive energy: diffusion Monte Carlo"], "in_general": "Fixed-node diffusion Monte Carlo on LDA's orbitals with ccECP pseudopotentials, extrapolated from two supercells and two time steps, without vibrations or spin–orbit coupling. In our tests this set-up missed twelve simple crystals' measurements without zero-point energy (Goldzak et al., 2022) by 0.05 eV per atom on average and 0.12 at most. r²SCAN's average was 0.06. This set-up missed some compounds of Ti or later groups' metals by up to 0.8. Quantum ESPRESSO gives the crystal's orbitals and size corrections, and QMCPACK its energy. The free atoms are QMCPACK's on PySCF's orbitals, or PySCF's alone for H, Li, Be, Na and Mg. Our own scripts extrapolate the energies.", "caveats": ["The error is that of the walks' statistics and of the extrapolation from two supercells to an endless crystal, with an allowance for the fixed nodes and the pseudopotentials. That allowance, 0.06 eV per atom, mostly cancels between two forms of one formula. But a run scatters by about 0.02, or about its statistical error where that is larger, and such scatter doesn't cancel."]}, "notes": ["QMCPACK calculated the energy by diffusion Monte Carlo, with the nodes of LDA's orbitals, for the structure that r²SCAN relaxed, and moved no atom.", "The error is that of the walks' statistics and of the extrapolation from two supercells to an endless crystal, with an allowance for the fixed nodes and the pseudopotentials. That allowance, 0.06 eV per atom, mostly cancels between two forms of one formula. But a run scatters by about 0.02, or about its statistical error where that is larger, and such scatter doesn't cancel. The statistical error is a chosen aim, which longer walks would lower."], "values": {"cohesive_energy_by_diffusion_Monte_Carlo_in_eV_per_atom": 5.8, "correction_by_diffusion_Monte_Carlo_to_the_cohesive_energy_in_eV_per_atom": -0.01}, "structure": {"cell": {"a": 4.101, "c": 6.805}, "sites": [["Sr", "2a", 0, 0, 0], ["C", "4e", 0, 0, 0.408]], "relaxed_in": "r²SCAN", "starting_structure": "a calculated one from the Materials Project"}, "notes_on_the_results": {"notes": ["Cohesive energy by diffusion Monte Carlo: 5.80 ± 0.08 eV per atom, from free atoms with the same pseudopotentials, without zero-point motion.", "r²SCAN itself gives 5.81 eV per atom, so the correction by diffusion Monte Carlo is −0.01 ± 0.08.", "The walks were in supercells of 12 and 48 atoms at a time step of 0.025 Ha⁻¹, and in the smaller at 0.05 too. Their cohesive energies were first corrected in LDA, by +0.241 and −0.002 eV per atom for their k-points, and by −0.507 and −0.127 for their size, after Kwee, Zhang and Krakauer (2008). The extrapolation to an endless crystal then changes the larger's by +0.026, and that to no time step by −0.026. The walks' statistics alone give an error of 0.026."], "on_the_method": {"uncertainty_of_the_calculation": {"cohesive energy": "0.08 eV per atom"}}}, "run_times": {"this_calculation": ["Quantum ESPRESSO, LDA ground states without and with the KZK finite-size correction (3 atoms, 6×6×6 k-mesh, 240 Ry cutoff): 24 s on 16 vCPUs (AMD EPYC)."]}}